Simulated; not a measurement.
{"material": "amorphous Ga₂O₃", "defect": "W in place of Ga", "method": "These results are calculated by density functional theory, in the hybrid HSE06 unless a key names another functional. The film is modelled by 6 periodic cells, with no surface, which were chosen from 8 for a low energy and a wide gap. First the learned potential PET-MAD-S 1.6 quenched them from the melt at about 50 K/ps, with springs to keep hot anions from pairing. r²SCAN then aged each by keeping whichever of over 100 local disturbances lowered it, and r²SCAN+rVV10 relaxed it to zero stress. Plain r²SCAN then relaxed its atoms once more. Each site is a random Ga atom of a cell. The film only relaxes about the defect, and isn't melted or annealed with it, so an impurity that was there during growth may be bonded otherwise. Our plane-wave PAW DFT code relaxed each charge at fixed volume and spin, first in r²SCAN (500 eV) from distorted starts and from the neighbouring charges' structures, and then in HSE06 (450 eV) from the best of those, at the k-point (¼, ¼, ¼), with Γ too for the band edges. Spin–orbit coupling and zero-point motion are left out. Charged cells have Kumagai and Oba's correction, and vertical levels that of Gake et al., both in our own code, with the film's dielectric constants from perturbation theory in r²SCAN, at Γ in one to three of its cells.", "known_error": "In our tests, mostly on vacancies, H and main-group guests in oxides and nitrides, a site's thermodynamic level in HSE06 moved by 0.05 eV in VASP at the same structures (root mean square), by 0.2 in a cell four times as large, and by 0.2 with 60% more starts, which moved a mean of six sites by 0.1. Most hardly moved, and a few by 1 eV or more. Those starts moved HSE06's vertical levels by 0.4 eV, and formation energies in both HSE06 and r²SCAN by 0.2, apart from two sites in Si₃N₄. Where we compared them, HSE06's gaps of such cells lay from about 1.5 eV under measured ones (SiO₂ and AlN) to about 1 over (Nb₂O₅), so whether a level near an edge is in a real film's gap isn't settled.", "check_against_measurements": "In HSE06, eleven vertical levels in amorphous oxides were 0.9 eV from measured absorption, photoemission and detrapping energies (root mean square), which misses our bar of 0.6, though an absorption also has the attraction that these leave out. The error in a change was 1.2 eV, against 2.1 for predicting none. HSE06's thermodynamic levels in two silicate glasses failed against redox potentials in melts: under 80% of pairs were in order, and changes were worse than predicting none. A melt compensates each charge and these cells don't, and the errors follow the defect's charge, by about 1 eV for each unit.", "definitions": "A level is the Fermi level at which two relaxed charges are equal in energy, whatever barrier lies between them. A vertical level keeps the atoms of its first charge, and has no attraction between electron and hole. Each method's edges are its own highest filled and lowest empty levels of the same cell with nothing added. They can be tail states, and they and the film's own traps can lie on the miscoordinated atoms that a fast quench leaves. U is the level at which a charge gains an electron less that at which it loses one. It is given only at sites where every carrier is on or beside the defect, and the spin on the W changes in both steps with no bond between anions made or broken, so its mean needn't be the difference of the mean levels. A carrier counts as spread if under about half of it lies in a sphere of 15 atoms' volume. So small a cell can't hold a shallow, hydrogen-like state. A state with no unpaired electron is spin-restricted. Each method has its own state of each charge, which is the lowest that it found, except that one with a spread carrier has to be 0.7 eV lower to count, and one with a carrier trapped elsewhere 0.5 eV. Charges that weren't tried can be lower, as the film itself can trap further carriers. A bond is any contact within 0.45 Å of the covalent radii's sum that no third atom bridges at over 80°. Formation energies have the Fermi level at the method's own valence edge, and exchange atoms with bcc W and α-Ga. They leave out what the glass itself gained, where undoing the defect shows a gain. If the W held all the change, its formal valence would be the charge plus 3. An atom's spin or share is that in its Voronoi cell.", "charges_tried": ["+3", "+2", "+1", "0", "−1"], "site": "2 of 6", "place_angstrom": [0.92, 8.17, 8.23], "bonds_of_the_Ga_that_was_there_in_r2scan": "O at 1.87, O at 1.89, O at 1.90, O at 1.93, O at 1.98 Å", "the_host_cells_atoms_by_number_of_bonds_in_r2scan": {"Ga": {"4": 19, "5": 19, "6": 4}, "O": {"2": 2, "3": 53, "4": 8}}, "structure_before_relaxing_made_from_the_r2scan_host": {"lattice_angstrom": [[10.772, 0.074, 0.26], [0.074, 10.744, 0.221], [0.26, 0.223, 10.659]], "positions_angstrom": {"Ga1": [8.66, 9.15, 8.93], "Ga2": [5.09, 0.14, 0.2], "Ga3": [2.61, 4.61, 4.23], "Ga4": [6.27, 3.37, 10.54], "Ga5": [1.39, 2.46, 10.1], "Ga6": [2.58, 6.67, 6.36], "Ga7": [7.23, 2.0, 4.93], "Ga8": [5.84, 1.56, 8.2], "Ga9": [10.03, 5.46, 1.34], "Ga10": [8.7, 2.37, 1.81], "Ga11": [0.92, 3.1, 2.36], "Ga12": [4.63, 1.23, 5.63], "Ga13": [4.9, 5.85, 9.79], "Ga14": [5.24, 5.26, 2.27], "Ga15": [0.95, 8.96, 5.02], "Ga16": [7.4, 4.46, 7.57], "Ga17": [3.65, 9.39, 5.98], "Ga18": [5.76, 6.94, 7.0], "Ga19": [5.61, 9.08, 8.8], "Ga20": [10.11, 10.98, 7.26], "Ga21": [9.74, 5.95, 9.29], "Ga22": [10.93, 10.79, 10.36], "Ga23": [0.41, 8.39, 1.91], "Ga24": [4.31, 2.28, 2.69], "Ga25": [1.49, 1.57, 4.85], "Ga26": [3.27, 7.55, 3.47], "Ga27": [2.95, 7.79, 0.25], "Ga28": [2.09, 5.26, 9.38], "Ga29": [6.81, 7.63, 3.38], "Ga30": [5.12, 10.07, 3.13], "Ga31": [4.14, 4.08, 7.22], "Ga32": [7.16, 9.95, 5.97], "Ga33": [2.99, 10.2, 9.19], "Ga34": [10.86, 6.23, 4.3], "Ga35": [8.72, 1.88, 9.46], "Ga36": [8.7, 7.21, 5.88], "Ga37": [10.79, 3.38, 7.6], "Ga38": [7.86, 4.56, 4.27], "Ga39": [8.25, 9.91, 1.34], "Ga40": [9.87, 0.3, 3.76], "Ga41": [7.17, 7.0, 0.48], "O42": [4.91, 7.31, 8.68], "O43": [9.12, 5.75, 4.71], "O44": [6.49, 4.9, 9.56], "O45": [9.9, 7.72, 8.8], "O46": [0.0, 9.32, 3.41], "O47": [5.4, 2.18, 4.23], "O48": [10.19, 9.26, 0.9], "O49": [7.25, 8.33, 9.73], "O50": [1.88, 8.6, 6.65], "O51": [7.67, 6.41, 7.15], "O52": [7.63, 8.35, 4.84], "O53": [10.49, 6.78, 2.52], "O54": [9.76, 1.83, 7.86], "O55": [1.87, 6.68, 4.57], "O56": [4.22, 7.48, 5.95], "O57": [7.63, 2.39, 0.34], "O58": [6.4, 0.94, 6.41], "O59": [3.78, 5.7, 3.22], "O60": [2.92, 0.62, 5.48], "O61": [0.81, 2.96, 5.79], "O62": [2.79, 2.83, 3.59], "O63": [4.08, 10.0, 7.77], "O64": [4.41, 2.29, 7.21], "O65": [3.24, 6.23, 10.67], "O66": [2.99, 4.82, 6.01], "O67": [8.68, 9.83, 7.24], "O68": [0.93, 4.59, 3.46], "O69": [6.25, 10.74, 9.34], "O70": [5.49, 6.38, 0.83], "O71": [2.75, 9.14, 4.31], "O72": [7.65, 3.6, 5.84], "O73": [6.44, 10.37, 1.71], "O74": [6.34, 8.75, 7.12], "O75": [7.81, 8.09, 1.88], "O76": [0.24, 10.02, 8.37], "O77": [5.3, 10.18, 4.97], "O78": [8.8, 10.69, 10.13], "O79": [8.27, 0.46, 4.75], "O80": [1.9, 0.68, 9.81], "O81": [10.39, 1.86, 10.51], "O82": [0.31, 10.75, 5.48], "O83": [5.05, 8.21, 3.03], "O84": [5.1, 2.04, 10.06], "O85": [1.62, 6.39, 7.92], "O86": [5.66, 5.04, 6.9], "O87": [9.98, 3.72, 1.88], "O88": [4.32, 9.54, 10.5], "O89": [10.46, 7.62, 5.7], "O90": [0.43, 1.56, 3.26], "O91": [6.69, 5.75, 3.37], "O92": [9.4, 4.57, 8.15], "O93": [3.77, 4.57, 8.93], "O94": [4.09, 0.6, 1.95], "O95": [7.28, 2.7, 8.48], "O96": [0.46, 5.71, 10.17], "O97": [2.0, 8.68, 9.66], "O98": [8.96, 0.56, 2.13], "O99": [8.76, 5.98, 10.94], "O100": [7.85, 2.97, 3.35], "O101": [5.19, 3.55, 1.62], "O102": [2.24, 8.05, 1.91], "O103": [1.3, 3.58, 8.66], "O104": [1.89, 3.05, 0.83], "W105": [0.92, 8.17, 8.23]}}, "gap_in_hse06_ev": 3.72, "gap_in_r2scan_ev": 2.51, "levels": [{"charges": "+3/+2", "above_valence_edge_in_hse06_ev": 2.63, "below_conduction_edge_in_hse06_ev": 1.09, "above_valence_edge_in_r2scan_ev": 1.87}, {"charges": "+2/+1", "above_valence_edge_in_hse06_ev": 3.54, "below_conduction_edge_in_hse06_ev": 0.18, "above_valence_edge_in_r2scan_ev": 2.75}, {"charges": "+1/0", "above_valence_edge_in_hse06_ev": 4.2, "below_conduction_edge_in_hse06_ev": -0.48, "notes_on_hse06": ["Here it lies above the conduction edge, so charge 0 is at best metastable."]}, {"charges": "0/−1", "above_valence_edge_in_hse06_ev": null, "below_conduction_edge_in_hse06_ev": null, "notes_on_hse06": ["Here there is no value, as a carrier is spread over the cell at charge −1."]}], "vertical_levels": [{"from_charge": "+3", "to_charge": "+2", "above_valence_edge_in_hse06_ev": 3.8, "below_conduction_edge_in_hse06_ev": -0.08, "notes_on_hse06": ["Here it lies within the conduction band."]}, {"from_charge": "+2", "to_charge": "+3", "above_valence_edge_in_hse06_ev": 1.24, "below_conduction_edge_in_hse06_ev": 2.48}, {"from_charge": "+1", "to_charge": "+2", "above_valence_edge_in_hse06_ev": 2.01, "below_conduction_edge_in_hse06_ev": 1.71}, {"from_charge": "0", "to_charge": "+1", "above_valence_edge_in_hse06_ev": 3.21, "below_conduction_edge_in_hse06_ev": 0.51}], "u_by_charge_in_hse06_ev": {"+2": 0.92, "+1": 0.65}, "states_in_hse06": [{"charge": "+3", "unpaired_electrons": 0, "lowest_of_the_charges_tried_at_fermi_levels": "below 2.63 eV", "formation_energy_in_r2scan_ev": -5.18, "correction_included_in_hse06_ev": 1.41, "bonds_of_the_added_W": "O at 1.77, O at 1.81, O at 1.95, O at 1.96, O at 1.99, O at 2.02 Å", "unpaired_electrons_tried_in_either_method": [0], "starts": {"HSE06": 1, "r²SCAN": 8}, "largest_force_ev_per_angstrom": 0.024, "relaxed_positions_of_atoms_that_moved_over_0.15_angstrom": {"Ga1": [7.97, 9.81, 9.09], "Ga3": [2.72, 4.48, 4.21], "Ga6": [2.42, 6.67, 6.25], "Ga9": [9.97, 5.42, 1.18], "Ga18": [5.37, 6.99, 7.04], "Ga19": [5.41, 9.0, 8.88], "Ga20": [9.72, 11.16, 6.87], "Ga21": [9.41, 5.82, 9.2], "Ga22": [10.75, 10.93, 10.34], "Ga27": [2.79, 7.78, 0.16], "Ga32": [6.98, 9.83, 6.09], "Ga34": [10.86, 6.03, 4.06], "Ga35": [8.91, 2.44, 9.41], "Ga36": [8.76, 7.22, 6.21], "Ga37": [10.94, 3.21, 7.59], "Ga38": [7.93, 4.67, 4.37], "O42": [4.66, 7.3, 8.76], "O43": [9.23, 5.9, 4.89], "O44": [6.34, 4.85, 9.52], "O45": [9.94, 7.64, 9.11], "O46": [-0.18, 9.19, 3.51], "O47": [5.55, 2.05, 4.16], "O48": [10.19, 9.41, 0.98], "O49": [7.1, 8.39, 9.82], "O51": [8.22, 6.16, 7.62], "O52": [7.68, 8.29, 5.06], "O54": [9.88, 1.69, 7.9], "O55": [1.42, 6.95, 4.64], "O56": [4.03, 7.53, 5.9], "O57": [7.68, 2.61, 0.35], "O62": [2.95, 2.75, 3.7], "O64": [4.53, 2.41, 7.13], "O67": [8.47, 9.9, 7.36], "O68": [1.1, 4.53, 3.38], "O74": [6.29, 8.55, 7.24], "O78": [8.78, 10.88, 10.29], "O79": [8.61, 0.71, 5.02], "O80": [1.77, 0.64, 9.69], "O81": [10.43, 2.01, 10.55], "O85": [1.5, 6.49, 7.86], "O86": [5.69, 5.21, 6.84], "O89": [10.36, 8.09, 6.58], "O90": [0.58, 1.49, 3.19], "O92": [9.47, 4.1, 8.49], "O93": [3.71, 4.7, 8.84], "O96": [0.31, 5.53, 10.0], "O97": [1.9, 8.62, 9.44], "O98": [8.87, 0.64, 2.27], "O100": [7.94, 3.09, 3.44], "O103": [1.48, 3.49, 8.56], "W105": [0.56, 8.27, 8.02]}}, {"charge": "+2", "unpaired_electrons": 1, "carriers": "on or beside the defect", "lowest_of_the_charges_tried_at_fermi_levels": "above 2.63 eV and below 3.54 eV", "formation_energy_in_r2scan_ev": -3.3, "correction_included_in_hse06_ev": 0.71, "bonds_of_the_added_W": "O at 1.78, O at 1.96, O at 1.97, O at 2.00, O at 2.00, O at 2.11 Å", "atoms_with_most_spin": [{"atom": "W105", "spin": 0.75}], "unpaired_electrons_tried_in_either_method": [1], "starts": {"HSE06": 1, "r²SCAN": 11}, "largest_force_ev_per_angstrom": 0.012, "relaxed_positions_of_atoms_that_moved_over_0.15_angstrom": {"Ga1": [7.97, 9.75, 9.09], "Ga3": [2.71, 4.45, 4.2], "Ga6": [2.46, 6.68, 6.23], "Ga9": [9.99, 5.43, 1.15], "Ga18": [5.45, 7.04, 6.98], "Ga19": [5.4, 9.02, 8.83], "Ga21": [9.4, 5.89, 9.17], "Ga22": [10.78, 10.89, 10.36], "Ga34": [10.88, 6.02, 4.05], "Ga35": [8.93, 2.47, 9.39], "Ga36": [8.81, 7.2, 6.17], "Ga37": [10.96, 3.26, 7.59], "O42": [4.7, 7.3, 8.68], "O43": [9.25, 5.85, 4.86], "O45": [9.81, 7.75, 9.05], "O46": [-0.18, 9.16, 3.52], "O49": [7.06, 8.35, 9.8], "O51": [8.22, 6.16, 7.59], "O52": [7.66, 8.21, 5.05], "O53": [10.47, 6.7, 2.38], "O55": [1.48, 6.91, 4.58], "O56": [4.08, 7.53, 5.84], "O57": [7.69, 2.6, 0.34], "O62": [2.9, 2.72, 3.64], "O64": [4.52, 2.42, 7.14], "O67": [8.52, 9.94, 7.39], "O68": [1.08, 4.5, 3.38], "O78": [8.8, 10.82, 10.29], "O86": [5.73, 5.24, 6.82], "O89": [10.39, 8.05, 6.51], "O92": [9.49, 4.15, 8.51], "O93": [3.74, 4.69, 8.83], "O96": [0.33, 5.64, 9.96], "O97": [1.93, 8.6, 9.51], "O100": [7.98, 3.02, 3.44], "O103": [1.48, 3.5, 8.6], "W105": [0.61, 8.16, 8.11]}}, {"charge": "+1", "unpaired_electrons": 2, "carriers": "on or beside the defect", "lowest_of_the_charges_tried_at_fermi_levels": "above 3.54 eV", "formation_energy_in_r2scan_ev": -0.56, "correction_included_in_hse06_ev": 0.28, "bonds_of_the_added_W": "O at 1.97, O at 1.98, O at 1.99, O at 2.04, O at 2.04, O at 2.13 Å", "atoms_with_most_spin": [{"atom": "W105", "spin": 1.46}], "other_minima": [{"uncorrected_energy_over_this_in_hse06_ev": 0.7, "unpaired_electrons": 0}], "unpaired_electrons_tried_in_either_method": [0, 2], "starts": {"HSE06": 2, "r²SCAN": 12}, "largest_force_ev_per_angstrom": 0.031, "relaxed_positions_of_atoms_that_moved_over_0.15_angstrom": {"Ga1": [8.42, 9.3, 9.03], "Ga3": [2.74, 4.44, 4.19], "Ga11": [0.99, 2.97, 2.31], "Ga21": [9.59, 5.98, 9.3], "Ga34": [10.94, 6.02, 4.11], "Ga36": [8.79, 7.3, 6.04], "Ga38": [7.95, 4.65, 4.37], "O43": [9.28, 5.87, 4.84], "O45": [9.66, 7.82, 9.03], "O46": [-0.11, 9.17, 3.54], "O49": [7.09, 8.36, 9.82], "O55": [1.59, 6.88, 4.59], "O67": [8.53, 9.96, 7.35], "O68": [1.09, 4.49, 3.39], "O76": [0.09, 10.04, 8.38], "O89": [10.43, 7.99, 6.45], "O97": [1.92, 8.62, 9.52], "O100": [7.95, 3.07, 3.43], "W105": [0.68, 8.12, 8.04]}}, {"charge": "0", "unpaired_electrons": 3, "carriers": "on or beside the defect", "bonds_of_the_added_W": "O at 2.05, O at 2.06, O at 2.08, O at 2.09, O at 2.10, O at 2.13 Å", "atoms_with_most_spin": [{"atom": "W105", "spin": 2.16}, {"atom": "O45", "spin": 0.13, "from_the_added_atom_angstrom": 2.1, "bonds": "Ga at 1.83, Ga at 1.87, W at 2.08 Å"}, {"atom": "O85", "spin": 0.11, "from_the_added_atom_angstrom": 2.1, "bonds": "Ga at 1.84, Ga at 1.89, W at 2.09 Å"}], "other_minima": [{"uncorrected_energy_over_this_in_hse06_ev": -0.17, "unpaired_electrons": 1, "carriers": "some spread over the cell"}, {"uncorrected_energy_over_this_in_hse06_ev": -0.16, "unpaired_electrons": 3, "carriers": "some away from the defect"}, {"uncorrected_energy_over_this_in_hse06_ev": -0.14, "unpaired_electrons": 1, "carriers": "some spread over the cell"}], "unpaired_electrons_tried_in_either_method": [1, 3], "starts": {"HSE06": 6, "r²SCAN": 11}, "largest_force_ev_per_angstrom": 0.042, "relaxed_positions_of_atoms_that_moved_over_0.15_angstrom": {"Ga1": [8.41, 9.28, 9.04], "Ga3": [2.75, 4.45, 4.18], "Ga11": [1.01, 2.96, 2.32], "Ga34": [10.95, 6.03, 4.12], "Ga36": [8.78, 7.31, 6.01], "Ga38": [7.95, 4.66, 4.38], "O43": [9.29, 5.87, 4.82], "O45": [9.58, 7.82, 9.16], "O46": [-0.09, 9.18, 3.54], "O49": [7.04, 8.37, 9.83], "O50": [2.08, 8.58, 6.62], "O55": [1.62, 6.87, 4.57], "O56": [4.28, 7.43, 5.82], "O67": [8.51, 9.96, 7.36], "O68": [1.1, 4.49, 3.39], "O76": [0.09, 10.06, 8.37], "O85": [1.61, 6.28, 7.75], "O89": [10.41, 8.0, 6.4], "O100": [7.94, 3.07, 3.43], "W105": [0.65, 8.11, 8.01]}}, {"charge": "−1", "unpaired_electrons": 2, "carriers": "some spread over the cell", "bonds_of_the_added_W": "O at 1.94, O at 1.98, O at 2.00, O at 2.03, O at 2.05, O at 2.11 Å", "atoms_with_most_spin": [{"atom": "W105", "spin": 1.46}], "other_minima": [{"uncorrected_energy_over_this_in_hse06_ev": 0.19, "unpaired_electrons": 2}, {"uncorrected_energy_over_this_in_hse06_ev": 0.21, "unpaired_electrons": 4}, {"uncorrected_energy_over_this_in_hse06_ev": 0.36, "unpaired_electrons": 2}, {"uncorrected_energy_over_this_in_hse06_ev": 0.38, "unpaired_electrons": 4}], "unpaired_electrons_tried_in_either_method": [0, 2, 4], "starts": {"HSE06": 5, "r²SCAN": 14}, "largest_force_ev_per_angstrom": 0.023, "relaxed_positions_of_atoms_that_moved_over_0.15_angstrom": {"Ga1": [8.35, 9.35, 9.11], "Ga3": [2.73, 4.43, 4.19], "Ga6": [2.49, 6.66, 6.22], "Ga9": [9.97, 5.43, 1.14], "Ga18": [5.47, 7.04, 6.97], "Ga21": [9.4, 6.01, 9.16], "Ga22": [10.77, 10.87, 10.36], "Ga34": [10.89, 6.01, 4.06], "Ga35": [8.93, 2.49, 9.38], "Ga36": [8.81, 7.21, 6.15], "O42": [4.72, 7.31, 8.68], "O43": [9.27, 5.83, 4.89], "O45": [9.66, 7.94, 9.16], "O46": [-0.19, 9.15, 3.54], "O48": [10.24, 9.38, 1.02], "O49": [7.03, 8.33, 9.84], "O51": [8.22, 6.2, 7.6], "O52": [7.7, 8.27, 5.03], "O53": [10.47, 6.69, 2.39], "O55": [1.5, 6.9, 4.58], "O56": [4.11, 7.52, 5.81], "O57": [7.7, 2.6, 0.34], "O62": [2.87, 2.69, 3.62], "O64": [4.52, 2.39, 7.17], "O67": [8.51, 9.96, 7.4], "O68": [1.1, 4.49, 3.36], "O85": [1.55, 6.32, 7.76], "O86": [5.75, 5.22, 6.82], "O89": [10.39, 8.03, 6.52], "O92": [9.48, 4.21, 8.53], "O93": [3.74, 4.67, 8.82], "O96": [0.32, 5.74, 9.95], "O97": [1.95, 8.57, 9.53], "O100": [7.98, 3.03, 3.45], "O103": [1.45, 3.5, 8.61], "W105": [0.64, 8.12, 8.1]}}]}